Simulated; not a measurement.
{"formula": "Ag5SbS4", "space_group": "Cmc2_1", "property": "an insulator's quasiparticle gap, as photoemission measures it", "method": {"name": "G₀W₀, starting from the crystal as relaxed in r²SCAN", "program": "dft", "settings": {"start": "HSE06"}, "as_run": ["G₀W₀ from HSE06, by the DFT code, on the structure that r²SCAN relaxed in the DFT code, with the screening's full dependence on frequency and without spin–orbit coupling or phonons."], "by_quantity": ["band gap, least direct gap: G₀W₀ from HSE06"], "in_general": "One step of many-body perturbation theory corrects a starting functional's band edges for screened exchange and correlation. Excitons, phonons and spin–orbit coupling, which usually lower absorption edges, are left out. Started from r²SCAN it averaged 0.1 eV above 24 simple solids' measured gaps, and started from HSE06 0.3, scattering by 0.2. Those tests extrapolated the basis, where this calculation takes the DFT code's correction for it, and their errors needn't hold where compact d or f levels form a band edge. The DFT code calculates the quasiparticle levels. Our own scripts extrapolate them in k-points, apply the DFT code's correction for the incomplete basis, interpolate the corrections onto the crystal's denser bands, and for heavy atoms may estimate spin–orbit coupling from its effect in r²SCAN."}, "notes": ["G₀W₀ from HSE06, by the DFT code, on the structure that r²SCAN relaxed in the DFT code, with the screening's full dependence on frequency and without spin–orbit coupling or phonons."], "caution": "Some of these results are doubtful; see the notes after them.", "structure": {"cell": {"a": 7.79, "b": 12.387, "c": 8.811}, "sites": [["Ag", "4a", 0, 0.1426, 0], ["Ag", "8b", 0.1927, 0.0592, 0.3485], ["Ag", "8b", 0.1845, 0.3776, 0.161], ["Sb", "4a", 0, 0.3267, 0.5645], ["S", "4a", 0, 0.0254, 0.6522], ["S", "4a", 0, 0.4843, 0.9713], ["S", "8b", 0.2318, 0.2659, 0.3974]], "relaxed_in": "r²SCAN", "starting_structure": "a measured one from the Crystallography Open Database"}, "values": {"band_gap_by_G₀W₀_from_HSE06_in_eV": 1.86, "least_direct_gap_by_G₀W₀_from_HSE06_in_eV": 1.86, "excess_of_the_least_direct_gap_over_the_band_gap_by_G₀W₀_from_HSE06_in_eV": 0}, "notes_on_the_results": {"notes": ["Band gap by G₀W₀: 1.86 eV, direct, at Γ.", "In HSE06, G₀W₀'s two edge states lie 1.56 eV apart. With bare exact exchange in place of HSE06's exchange and correlation they would lie 7.3 eV apart, so screening takes back 5.4 eV. The quasiparticles' weights Z are 0.78 at the top and 0.80 at the bottom.", "Convergence: 16 k-points, with the screening and the empty bands cut off at 100 eV, give an unconverged 1.54 eV between the final edge states. Extrapolating the mesh, from 8 and 16 points, changes that by 0.00 eV. The DFT code's own correction for the incomplete basis, taken from two further runs on that finer mesh, one without it and one with it and with the program's own choice of bands and screening cutoff, changes those states' separation by +0.31 eV. The numerical error is about ±0.25 eV, mostly from the basis. That error's share from the basis isn't measured for this crystal, but is taken as 40% of the correction, and at least 0.25 eV.", "The compact d levels of Ag converge very slowly with the basis in GW, so where they form a band edge, the gap rests on the DFT code's correction for that basis, and may be off by a few tenths of an eV. Spin–orbit coupling narrows r²SCAN's gap by 0.03 eV."], "on_the_method": {"caveats": ["The compact d levels of Ag converge very slowly with the basis in GW, so where they form a band edge, the gap rests on the DFT code's correction for that basis, and may be off by a few tenths of an eV.", "The numerical error is about ±0.25 eV, mostly from the basis. That error's share from the basis isn't measured for this crystal, but is taken as 40% of the correction, and at least 0.25 eV."], "uncertainty_of_the_calculation": {"band gap": "0.25 eV"}}}, "run_times": {"this_calculation": ["G₀W₀@HSE06 quasiparticle energies with their ground state, 2 runs (20 atoms, 1,099 bands, 100 eV screening cutoff): 69 s (8 k-points) and 2.6 min (16 k-points) on 16 vCPUs (AMD EPYC).", "G₀W₀@HSE06 quasiparticle energies without the basis correction, with their ground state (20 atoms, 16 k-points, 1,099 bands, 100 eV screening cutoff): 5.1 min on 16 vCPUs (Intel Xeon).", "G₀W₀@HSE06 quasiparticle energies with the basis correction, with their ground state (20 atoms, 16 k-points, 693 bands, 101 eV screening cutoff): 4.7 min on 16 vCPUs (Intel Xeon).", "r²SCAN single point with band energies, 2 runs (20 atoms, 36 k-points): 21 s (bands at 4 k-points) and 23 s (bands at 1 k-point) on 4 vCPUs (Intel Xeon).", "r²SCAN+SOC single point with band energies (20 atoms, 36 k-points, with a search for the band edges over many further k-points): 61 s on 16 vCPUs (AMD EPYC).", "Together these used 3.9 vCPU-hours."]}}